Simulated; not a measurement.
{"material": "Pnma TiSi(110) on P6₃/mmc NbSe₂(0001)", "family": "joints between two conductors", "design": {"substrate": "NbSe2", "film": "TiSi", "fit": 1}, "method": "One abrupt interface between two stoichiometric slabs in vacuum, at 0 K, with the film strained to the substrate. Indices are on the axes of each space group's standard setting. Each crystal was relaxed beforehand in r²SCAN+rVV10 in VASP. The learned potential PET-MAD ranked its faces and endings, and with D3 chose the arrangement, and but for magnetic metals and some other magnets set the film's thinning and inner displacements and each slab's far face, which DFT holds as they are. r²SCAN+rVV10 in our DFT code (PAW, 480 eV, dipole correction) relaxed up to 6 Å on each side of the interface, and the same atoms of each slab alone, for up to three pairs of endings. The values are those of the pair with the highest work of separation less the cost of its two cuts, which is the potential's less what the bare slabs gain in DFT.", "check_against_measurements": {"summary": "The works were compared with published values for 30 pairs. The 6 pairs of solid elements, whose values rest on estimated surface energies, were 0.27 J/m² off (root mean square), but the 24 of a metal on a carbide, nitride or boride, mostly measured as liquid drops and then raised by 28% (the median by which the solid metals' calculated surface energies exceed their liquids' measured surface tensions), were 1.3 J/m² too high on average, and their differences hardly beat predicting none (1.15 against 1.26 J/m²). The work functions of 41 faces, nearly all of elements, were 0.31 eV off, and 0.11 eV too low on average. Works between other compounds, and the distance, are unchecked. About a fifth of the library was added after this comparison: most of its magnets, ordered alloys and semimetals, every crystal of over 24 atoms, and those with Pr, Nd or a noble gas.", "properties": {"work of separation": {"bar": "missed, with an error in a change of 1.18 J/m², against a bar of 0.45 and 1.44 for predicting no change", "least_change_taken_as_resolved": "1.45 J/m²"}, "contact potential": {"bar": "missed, with an error in a change of 0.41 eV, against a bar of 0.30 and 0.82 for predicting no change", "least_change_taken_as_resolved": "0.45 eV"}}}, "warnings": ["Nothing tests how far the two crystals would react in time, or whether this interface could be grown. Other faces, endings or oxygen contents can give very different values."], "substrate": {"formula": "NbSe2", "space_group": "P6_3/mmc", "lattice_lengths_A": [3.467, 3.467, 12.687], "face": "(0001)", "cells_in_the_ending": 1, "outer_planes_before_relaxing": "Se, Nb at 1.7 Å", "on_the_relaxed_bare_face": "each element's outermost atom lies at a depth of 0.0 Å for Se and 1.7 Å for Nb", "bare_work_function_eV": 5.79}, "film": {"formula": "TiSi", "space_group": "Pnma", "lattice_lengths_A": [6.5, 3.627, 4.988], "face": "(110)", "cells_in_the_ending": 1, "outer_planes_before_relaxing": "Ti, Si₂ at 0.6 Å, Ti at 1.1 Å, Ti at 1.6 Å", "on_the_relaxed_bare_face": "each element's outermost atom lies at a depth of 0.0 Å for Ti and 0.0 Å for Si", "note": "The lattice lengths are the unstrained crystal's, and the bare levels the strained film's.", "bare_work_function_eV": 4.14}, "fit": "3 cells of TiSi(110) on 11 of NbSe₂(0001), with [1-11] along [5-4-10], in 114.5 Å² and 162 atoms; the film is strained by +2.4% and +0.4% in the plane and −0.4% along its normal", "values": {"work_of_separation_J_per_m2": 1.09, "shortest_distance_across_A": 2.42, "contact_potential_eV": -1.65}, "standard_errors": {"work_of_separation_J_per_m2": 0.02, "contact_potential_eV": 0.13, "shortest_distance_across_A": 0.01}, "definitions": {"work_of_separation_J_per_m2": "The energy to part the interface into two relaxed slabs, with the film still strained.", "shortest_distance_across_A": "The shortest distance between an atom of the substrate and one of the film.", "contact_potential_eV": "The film's work function less the substrate's, on the bare faces that join.", "standard_errors": "Rough allowances for tied endings, a field in a slab, charge in r²SCAN's bands or a semimetal's gap on the k-mesh. They aren't statistical, and leave out the method's own error."}, "search": ["the learned potential PET-MAD, with D3's dispersion, relaxed 32 placings of 2 pairs of endings, and has a work of separation of 1.47 J/m² for this one", "NbSe₂ ends, before relaxing and in one cell of its face, in Se, Nb at 1.7 Å", "TiSi ends, before relaxing and in one cell of its face, in Ti, Si₂ at 0.6 Å, Ti at 1.1 Å, Ti at 1.6 Å"], "other_endings": ["in the same DFT with TiSi ending in Si, Ti at 0.4 Å, Ti at 0.9 Å, Si₂ at 1.4 Å (the cut goes through a plane of Si₂, and leaves it partly filled, with Si), which ranks 0.01 J/m² behind: contact potential −1.39 eV and work of separation 1.14 J/m², with a bare work function of 4.39 eV for TiSi and Si–Se nearest across (its joined cell's furthest atom, of Ti, moved 0.30 Å)", "another pair of endings ties with the first, in this ranking or in the potential's alone, so its values could have come first"], "bonding": "shortest distance across 2.42 Å (Si–Se, the film's atom first); contacts within 1.17 times their covalent radii and 0.7 Å of both atoms' shortest: Si–Se 2.6 per nm² at 2.42–2.64 Å, Ti–Se 7.9 per nm² at 2.45–3.23 Å", "structure": {"cell_A": [[-1.733, 9.006, 0.0], [-12.133, -3.002, 0.0], [0.0, 0.0, 38.4]], "symbols": "Se Nb Se Se Nb Se Se Nb Se Se Nb Se Se Nb Se Se Nb Se Se Nb Se Se Nb Se Se Nb Se Se Nb Se Se Nb Se Se Nb Se Se Nb Se Se Nb Se Se Nb Se Se Nb Se Se Nb Se Se Nb Se Se Nb Se Se Nb Se Se Nb Se Se Nb Se Ti Si Si Ti Ti Si Si Ti Ti Si Si Ti Ti Si Si Ti Ti Si Si Ti Ti Si Si Ti Ti Si Si Ti Ti Si Si Ti Ti Si Si Ti Ti Si Si Ti Ti Si Si Ti Ti Si Si Ti Ti Si Si Ti Ti Si Si Ti Ti Si Si Ti Ti Si Si Ti Ti Si Si Ti Ti Si Si Ti Ti Si Si Ti Ti Si Si Ti Ti Si Si Ti Ti Si Si Ti Ti Si Si Ti Ti Si Si Ti", "substrate_atoms": 66, "positions_from_the_learned_potential_A": [[-10.41, 2.0, 7.66], [-10.41, 0.0, 9.33], [-10.41, 2.01, 10.97], [-8.65, 0.94, 13.94], [-10.4, 0.02, 15.59], [-8.69, 0.94, 17.35], [-12.14, 5.0, 7.66], [-12.14, 3.0, 9.33], [-12.14, 5.01, 10.97], [-10.45, 3.94, 13.94], [-12.18, 2.96, 15.64], [-10.4, 3.96, 17.26], [-6.94, 2.0, 7.66], [-6.94, 0.0, 9.33], [-6.94, 2.01, 10.97], [-5.25, 0.98, 13.9], [-6.92, 0.04, 15.66], [-5.12, 1.07, 17.34], [-8.68, 5.0, 7.66], [-8.67, 3.0, 9.33], [-8.67, 5.01, 10.97], [-7.0, 3.98, 13.9], [-8.72, 2.9, 15.57], [-7.02, 4.01, 17.08], [-8.68, -1.0, 7.66], [-10.41, 6.01, 9.33], [-8.67, -1.0, 10.97], [-8.68, 7.07, 13.92], [-10.34, 5.95, 15.54], [-8.67, 6.99, 17.28], [-3.48, 2.0, 7.66], [-3.47, 0.0, 9.33], [-3.47, 2.01, 10.97], [-1.75, 1.0, 13.88], [-3.53, -0.03, 15.53], [-1.74, 0.96, 17.05], [-5.21, 5.0, 7.66], [-5.21, 3.0, 9.33], [-5.21, 5.01, 10.97], [-3.5, 4.06, 13.92], [-5.25, 2.96, 15.52], [-3.55, 4.12, 17.08], [-5.21, -1.0, 7.66], [-6.94, 6.01, 9.33], [-5.21, -1.0, 10.97], [-5.22, 7.02, 13.86], [-6.96, 6.05, 15.51], [-5.25, 7.03, 17.29], [-12.14, -1.0, 7.66], [-0.01, 0.0, 9.33], [-12.14, -1.0, 10.97], [-10.36, -2.0, 13.92], [-13.85, 5.94, 15.48], [-10.38, -2.08, 17.12], [-1.74, 5.0, 7.66], [-1.74, 3.0, 9.33], [-1.74, 5.01, 10.97], [-12.13, 1.0, 13.93], [-1.74, 3.03, 15.51], [-12.2, 0.91, 17.36], [-3.48, 8.01, 7.66], [-3.47, 6.01, 9.33], [-3.47, 8.01, 10.97], [-1.69, 6.96, 13.89], [-3.48, 6.14, 15.56], [-1.74, 7.06, 17.31], [-10.82, 1.95, 30.74], [-1.32, 5.2, 30.69], [-0.47, 0.17, 30.45], [-12.42, 4.48, 29.82], [-10.7, -1.3, 29.39], [-1.21, 2.06, 29.23], [-9.83, 1.01, 28.71], [-12.37, 1.29, 28.35], [-10.06, 3.49, 27.89], [-12.57, 3.73, 27.44], [-11.97, -1.25, 27.2], [-2.5, 2.08, 26.81], [-10.06, 0.26, 26.29], [-12.75, 0.6, 25.91], [-9.2, 2.6, 25.64], [-11.73, 2.87, 25.22], [-12.31, -1.95, 24.75], [-2.7, 1.32, 24.38], [-11.28, 0.33, 24.06], [-1.84, 3.66, 23.69], [-9.39, 1.85, 23.18], [-12.06, 2.18, 22.76], [-13.15, 6.18, 22.5], [-1.8, 0.44, 22.16], [-11.64, -0.36, 21.66], [-2.03, 2.87, 21.32], [-10.64, 1.88, 20.79], [-1.17, 5.17, 20.54], [-13.39, 5.46, 20.06], [-11.49, 3.8, 19.71], [-10.65, -1.13, 19.4], [-1.12, 2.08, 19.15], [-3.31, 6.96, 30.74], [-5.95, 7.21, 30.69], [-5.09, 2.17, 30.45], [-3.18, 0.48, 29.82], [-3.19, 3.7, 29.39], [-5.83, 4.06, 29.23], [-2.32, 6.02, 28.71], [-4.86, 6.29, 28.35], [-2.55, 8.49, 27.89], [-3.33, -0.27, 27.44], [-4.46, 3.75, 27.2], [-7.12, 4.08, 26.81], [-2.55, 5.26, 26.29], [-5.24, 5.6, 25.91], [-1.68, 7.6, 25.64], [-4.21, 7.87, 25.22], [-4.79, 3.06, 24.75], [-7.32, 3.32, 24.38], [-3.78, 5.33, 24.05], [-6.46, 5.67, 23.68], [-1.89, 6.85, 23.18], [-4.57, 7.17, 22.74], [-3.93, 2.18, 22.52], [-6.43, 2.45, 22.16], [-4.12, 4.63, 21.62], [-6.67, 4.89, 21.28], [-3.14, 6.88, 20.79], [-5.78, 7.18, 20.44], [-4.14, 1.47, 20.08], [-2.17, -0.18, 19.68], [-3.09, 3.77, 19.41], [-5.74, 3.99, 19.15], [-6.2, -0.05, 30.74], [-8.83, 0.2, 30.69], [-9.71, 4.17, 30.45], [-7.8, 2.48, 29.82], [-7.81, 5.7, 29.39], [-10.45, 6.06, 29.23], [-5.2, -0.99, 28.71], [-7.75, -0.71, 28.35], [-5.44, 1.49, 27.89], [-7.95, 1.73, 27.44], [-9.08, 5.76, 27.2], [-11.75, 6.08, 26.81], [-7.17, 7.26, 26.29], [-8.12, -1.4, 25.91], [-4.57, 0.6, 25.64], [-7.1, 0.87, 25.22], [-9.42, 5.06, 24.75], [-11.94, 5.32, 24.37], [-8.4, 7.34, 24.05], [-9.35, -1.35, 23.66], [-4.78, -0.16, 23.17], [-7.45, 0.17, 22.72], [-8.54, 4.19, 22.54], [-11.04, 4.46, 22.15], [-8.76, 6.63, 21.64], [-9.54, -2.13, 21.2], [-6.03, -0.16, 20.74], [-8.69, 0.23, 20.43], [-8.74, 3.53, 20.13], [-6.81, 1.83, 19.7], [-7.76, 5.85, 19.41], [-10.41, 5.97, 18.99]], "relaxed_positions_A": [[-10.41, 2.0, 7.66], [-10.41, 0.0, 9.33], [-10.41, 2.01, 10.97], [-8.65, 0.94, 13.92], [-10.39, 0.02, 15.58], [-8.67, 0.92, 17.33], [-12.14, 5.0, 7.66], [-12.14, 3.0, 9.33], [-12.14, 5.01, 10.97], [-10.42, 3.94, 13.95], [-12.17, 2.96, 15.63], [-10.39, 3.94, 17.29], [-6.94, 2.0, 7.66], [-6.94, 0.0, 9.33], [-6.94, 2.01, 10.97], [-5.22, 0.97, 13.89], [-6.91, 0.04, 15.64], [-5.09, 0.99, 17.3], [-8.68, 5.0, 7.66], [-8.67, 3.0, 9.33], [-8.67, 5.01, 10.97], [-6.99, 3.98, 13.91], [-8.71, 2.88, 15.58], [-7.0, 4.01, 17.09], [-8.68, -1.0, 7.66], [-10.41, 6.01, 9.33], [-8.67, -1.0, 10.97], [-8.69, 7.03, 13.95], [-10.37, 5.93, 15.58], [-8.66, 7.0, 17.27], [-3.48, 2.0, 7.66], [-3.47, 0.0, 9.33], [-3.47, 2.01, 10.97], [-1.74, 0.99, 13.88], [-3.51, -0.08, 15.51], [-1.77, 0.95, 17.05], [-5.21, 5.0, 7.66], [-5.21, 3.0, 9.33], [-5.21, 5.01, 10.97], [-3.49, 4.01, 13.94], [-5.25, 2.93, 15.54], [-3.56, 4.11, 17.11], [-5.21, -1.0, 7.66], [-6.94, 6.01, 9.33], [-5.21, -1.0, 10.97], [-5.2, 6.97, 13.85], [-6.93, 6.04, 15.52], [-5.22, 7.0, 17.27], [-12.14, -1.0, 7.66], [-0.01, 0.0, 9.33], [-12.14, -1.0, 10.97], [-10.37, -2.02, 13.93], [-13.87, 5.91, 15.49], [-10.4, -2.07, 17.13], [-1.74, 5.0, 7.66], [-1.74, 3.0, 9.33], [-1.74, 5.01, 10.97], [-12.12, 0.99, 13.93], [-1.72, 3.02, 15.54], [-12.16, 0.91, 17.33], [-3.48, 8.01, 7.66], [-3.47, 6.01, 9.33], [-3.47, 8.01, 10.97], [-1.69, 6.95, 13.87], [-3.46, 6.11, 15.55], [-1.74, 7.03, 17.29], [-10.83, 1.93, 30.84], [-1.33, 5.18, 30.79], [-0.47, 0.15, 30.55], [-12.43, 4.46, 29.92], [-10.71, -1.32, 29.49], [-1.22, 2.04, 29.33], [-9.84, 0.99, 28.81], [-12.38, 1.27, 28.45], [-10.07, 3.47, 27.99], [-12.58, 3.71, 27.54], [-11.98, -1.27, 27.31], [-2.51, 2.06, 26.91], [-10.07, 0.24, 26.39], [-12.76, 0.58, 26.01], [-9.2, 2.58, 25.74], [-11.73, 2.85, 25.32], [-12.32, -1.96, 24.85], [-2.71, 1.3, 24.46], [-11.28, 0.33, 24.16], [-1.84, 3.66, 23.77], [-9.38, 1.85, 23.26], [-12.05, 2.18, 22.86], [-13.13, 6.2, 22.59], [-1.79, 0.46, 22.23], [-11.62, -0.34, 21.74], [-2.03, 2.89, 21.37], [-10.66, 1.9, 20.84], [-1.21, 5.22, 20.67], [-13.38, 5.48, 20.13], [-11.5, 3.82, 19.78], [-10.63, -1.13, 19.45], [-1.13, 2.15, 19.12], [-3.32, 6.94, 30.84], [-5.95, 7.19, 30.79], [-5.1, 2.15, 30.55], [-3.19, 0.46, 29.92], [-3.2, 3.68, 29.49], [-5.84, 4.04, 29.33], [-2.32, 6.0, 28.81], [-4.87, 6.27, 28.45], [-2.56, 8.47, 27.99], [-3.34, -0.29, 27.54], [-4.47, 3.73, 27.31], [-7.13, 4.06, 26.91], [-2.56, 5.24, 26.39], [-5.24, 5.58, 26.01], [-1.69, 7.58, 25.74], [-4.22, 7.85, 25.32], [-4.8, 3.04, 24.85], [-7.33, 3.31, 24.48], [-3.78, 5.33, 24.14], [-6.47, 5.67, 23.76], [-1.89, 6.85, 23.26], [-4.56, 7.18, 22.82], [-3.91, 2.2, 22.6], [-6.43, 2.47, 22.25], [-4.12, 4.65, 21.69], [-6.67, 4.91, 21.35], [-3.16, 6.91, 20.85], [-5.79, 7.23, 20.52], [-4.13, 1.51, 20.16], [-2.18, -0.13, 19.75], [-3.1, 3.81, 19.46], [-5.75, 4.02, 19.2], [-6.21, -0.07, 30.84], [-8.84, 0.18, 30.79], [-9.72, 4.15, 30.55], [-7.81, 2.46, 29.92], [-7.82, 5.69, 29.49], [-10.46, 6.04, 29.33], [-5.21, -1.01, 28.81], [-7.76, -0.73, 28.45], [-5.45, 1.47, 27.99], [-7.96, 1.71, 27.54], [-9.09, 5.74, 27.31], [-11.75, 6.06, 26.91], [-7.18, 7.24, 26.39], [-8.13, -1.42, 26.01], [-4.58, 0.58, 25.74], [-7.11, 0.85, 25.32], [-9.43, 5.04, 24.85], [-11.96, 5.31, 24.46], [-8.4, 7.34, 24.14], [-9.35, -1.35, 23.74], [-4.78, -0.15, 23.24], [-7.45, 0.17, 22.82], [-8.52, 4.21, 22.63], [-11.03, 4.48, 22.22], [-8.76, 6.65, 21.71], [-9.54, -2.11, 21.27], [-6.05, -0.13, 20.8], [-8.71, 0.25, 20.54], [-8.73, 3.55, 20.22], [-6.82, 1.86, 19.78], [-7.74, 5.86, 19.47], [-10.41, 5.99, 19.04]], "largest_force_eV_per_A": 0.03}, "run_times": ["structure search with the learned potential PET-MAD and D3 (162 atoms): 170 s on 16 vCPUs (AMD EPYC).", "r²SCAN+rVV10 relaxation of a slab in our DFT code, 5 runs (66 to 162 atoms): 88 to 714 s each on 16 vCPUs (Intel Xeon).", "r²SCAN+rVV10 single point of a slab in our DFT code, 2 runs (162 atoms): 211 to 358 s each on 60 vCPUs (AMD EPYC, Intel Xeon).", "r²SCAN+rVV10 single point of a slab in our DFT code, 3 runs (66 to 96 atoms): 91 to 201 s each on 16 vCPUs (Intel Xeon)."]}